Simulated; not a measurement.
{"formula": "Nb2O2(Se2O5)(SeO3)2", "space_group": "Pc", "property": "point defect", "of": {"defect": "interstitial O"}, "method": {"name": "HSE06 supercell at one k-point, with the atoms held where r²SCAN left them after a search in PBEsol, and corrected for its size", "program": "VASP 6.6.1, with our DFT code for the band gap and the permittivities, and pydefect 0.10.1 for the correction"}, "notes": ["Charges from 0 to −2 were calculated, in a supercell of 76 atoms whose images lie 10.1 Å apart. There, at one mean-value k-point, away from Γ, VASP relaxed nine defect structures with PBEsol, and then, with r²SCAN, the best at each charge that the defect held. A relaxation stops, often at its first step in the second functional, once it is predicted to gain under 4 meV more in the first or 8 meV in the second, and that gain is counted. One that runs out of steps may have up to 50 meV left. The size correction (after Kumagai and Oba) uses a static permittivity of 12.0 to 19.3 by axis.", "Only its likeliest places were calculated, so a lower one may have been missed. Only the nearest neighbours are listed, so longer bonds may be left out.", "In such a compound of Nb, HSE06's gap may be too wide as well as too narrow, and the levels' depths err with it.", "The remaining notes are on the crystal's structure and ground state.", "The gap in r²SCAN is typically 20 to 30% too narrow, by our tests."], "caution": "Some of these results are doubtful; see the notes after them.", "structure": {"cell": {"a": 11.461, "b": 6.724, "c": 7.59, "beta": 108.95}, "sites": [["Nb", "2a", 0, 0.0043, 0], ["Nb", "2a", 0.3496, 0.4932, 0.8893], ["Se", "2a", 0.0126, 0.4442, 0.7393], ["Se", "2a", 0.336, 0.0567, 0.1524], ["Se", "2a", 0.6613, 0.4824, 0.4333], ["Se", "2a", 0.6739, 0.0709, 0.7794], ["O", "2a", 0.0034, 0.0781, 0.2282], ["O", "2a", 0.011, 0.2871, 0.5592], ["O", "2a", 0.168, 0.4784, 0.8323], ["O", "2a", 0.1828, 0.0144, 0.0538], ["O", "2a", 0.3327, 0.2156, 0.3279], ["O", "2a", 0.3552, 0.4212, 0.6647], ["O", "2a", 0.3595, 0.2133, 0.9899], ["O", "2a", 0.5305, 0.4727, 0.5034], ["O", "2a", 0.5879, 0.0995, 0.3288], ["O", "2a", 0.6775, 0.246, 0.964], ["O", "2a", 0.7669, 0.4157, 0.626], ["O", "2a", 0.8205, 0.0212, 0.3891], ["O", "2a", 0.9921, 0.287, 0.9028]], "relaxed_in": "r²SCAN", "starting_structure": "a calculated one from the Materials Project"}, "values": {"host_band_gap_eV": 3.71, "stable_charges": [0, -2], "further_charges_may_be_stable": true, "transition_levels": [{"charges": "0/-2", "above_valence_band_eV": 2.3, "below_conduction_band_eV": 1.41}]}, "ground_state": {"method": "r²SCAN", "program": "our DFT code", "energy_above_hull_meV_per_atom": 0, "magnetic_order": "none"}, "notes_on_the_results": {"notes": ["VASP then ran HSE06 on four of the defect's structures and on the perfect cell, with the atoms held. Those are the states that were stable in r²SCAN or might become so, and the hybrid hasn't tested any other charge. The valence-band top is the perfect cell's highest level, moved by r²SCAN's step from its k-point to the true top, and the gap of 3.7 eV is HSE06's by our DFT code.", "As the Fermi level rises through the gap, the defect's charge goes from 0 to −2. (0/−2) lies 2.30 eV above the valence-band top and 1.41 eV below the conduction-band bottom. It takes more than one electron at once (negative U), and there the charge −1 lies 0.71 eV higher. No positive state was found to be stable in the gap.", "Counting from the valence-band top, the study from r²SCAN's energies, in the same gap, has (0/−2) at 2.15 eV.", "At a charge of −2, it has 1 Se at 1.62 Å. At a charge of 0, it has 1 Se at 1.59 Å.", "At a charge of −2, HSE06 leaves a force of 1.1 eV/Å, net of any in the perfect cell, on an atom, so that state might gain up to some tenths of an eV by relaxing.", "No run was made at a positive charge, since the search stops where PBEsol shows no level of the defect's own for more holes, so such a state isn't ruled out."], "on_the_method": {"known_error": "This sort of defect wasn't checked systematically, but donors' levels deeper than 0.1 eV were 0.3 eV from measured ones on average, and anion vacancies' 0.5 eV."}}, "run_times": {"this_property": ["Our DFT code, r²SCAN single point (38 atoms, 18 k-points): 18 s on 4 vCPUs (AMD EPYC).", "Our DFT code, HSE06 single point with band energies (38 atoms, 18 k-points, bands at 1 k-point): 8.9 min on 16 vCPUs (Intel Xeon).", "Our DFT code, r²SCAN single point with band energies (38 atoms, 36 k-points, bands at 4 k-points): 10 s on 16 vCPUs (AMD EPYC).", "Our DFT code, r²SCAN DFPT Γ-point phonons, permittivity and Born charges with their ground state (38 atoms, 24 k-points, further k-points of its own for the field's response): 11 s on one H100 GPU.", "pydefect, finite-size charge corrections, 14 runs: 2 to 3 s each on 4 vCPUs, summing to 32 s.", "Its runs, timed or not, include those on the perfect crystal, and the semilocal search for the defect's structures."]}}